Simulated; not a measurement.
{"formula": "InVI2F", "space_group": "P4/mmm", "property": "effective masses", "method": {"name": "r²SCAN+U+rVV10 without spin–orbit coupling or phonons, as the bare bands' conductivity masses, averaged over each edge's carriers at 300 K", "program": "The DFT code and BoltzTraP2 26.3.1", "known_error": "We have no test on magnets, whose masses depend strongly on the functional and the U."}, "notes": ["A carrier's mass is the harmonic mean over directions.", "The distance to the next band is the least at one k-point, among the states within 0.1 eV of the edge.", "Spin–orbit coupling on its heavy atoms can change the masses markedly.", "The moments are held in their order, which a real crystal may have lost at 300 K. Another order, even of nearly the same energy, can halve or double a heavy mass.", "These masses can depend strongly on the U, and with the same U two codes differed by a quarter in one of our tests. Real carriers in such a crystal may hop as small polarons, which are left out.", "The remaining notes are on the crystal's structure and ground state.", "In our tests on five chlorides and bromides, the gap in r²SCAN with a U was up to 1.5 eV too narrow. We have tested no fluoride, whose gap may be several eV too narrow.", "r²SCAN+U+rVV10 can choose the wrong magnetic order, or give one to a crystal that really has none."], "values": {"electron_mass_mₑ": 0.22, "electron_masses_by_direction_mₑ": {"in the ab plane": 0.27, "along c": 0.16}, "electron_density_of_states_mass_mₑ": 0.22, "effective_density_of_conduction_states_at_300_K_per_cm3": 2.6e+18, "distance_to_the_next_conduction_band_of_its_spin_eV": 1.19, "hole_mass_mₑ": 0.39, "hole_masses_by_direction_mₑ": {"in the ab plane": 0.37, "along c": 0.42}, "hole_density_of_states_mass_mₑ": 0.36, "effective_density_of_valence_states_at_300_K_per_cm3": 5.3e+18, "distance_to_the_next_valence_band_of_its_spin_eV": 0.18}, "structure": {"cell": {"a": 5.788, "c": 4.067}, "sites": [["In", "1a", 0, 0, 0], ["V", "1d", 0.5, 0.5, 0.5], ["I", "2e", 0, 0.5, 0.5], ["F", "1c", 0.5, 0.5, 0]], "relaxed_in": "r²SCAN+U+rVV10 (U = 1 eV on V)", "starting_structure": "a calculated one from the Alexandria database"}, "ground_state": {"method": "r²SCAN+U+rVV10", "program": "dft", "energy_above_hull_meV_per_atom": 131, "magnetic_order": "antiferromagnetic"}, "notes_on_the_results": {"notes": ["The magnetic cell is twice as large as the crystal's primitive cell. That folds the bands, so the next band can be the same one, brought from another wavevector."]}, "run_times": {"this_property": ["r²SCAN+U+rVV10 single point with band energies, 6 runs (10 atoms, 192 k-points, spin-polarised): from 7 s (bands at 27 k-points) to 53 s (bands at 320 k-points) on 16 vCPUs, summing to 2.7 min.", "BoltzTraP2, band interpolation and Boltzmann transport (10 atoms, 8 bands, 158 irreducible k-points): 10 s on 4 vCPUs (AMD EPYC).", "Together these used 44 vCPU-minutes."]}}